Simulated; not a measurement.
{"material": "amorphous Si₀.₈Ti₀.₂O₂ on GaN", "family": "amorphous insulators on GaN and silicon carbide", "design": {"channel": "GaN", "host": "Si", "guest": "Ti", "share": 0.2, "nitrogen": 0}, "what": "one cell of amorphous Si₀.₈Ti₀.₂O₂", "formula": "Ti8O80Si32", "method": "Quenched from the melt with the learned potential PET-MAD, which also gave the vibrations, and relaxed with its cell in r²SCAN (our DFT code). The gap with vibrations is from one snapshot, so its difference from the gap at rest is noisy. A gap is at Γ. It passes over one filled level for every 20 anions, and up to as many empty ones that are spread over fewer than ten atoms. The optical permittivity is from r²SCAN in VASP.", "check_against_measurements": {"summary": "Barriers for holes were compared with 18 photoemission values from three groups, mostly of simple oxides on GaN. A change of insulator within one group's values was 0.63 eV off, against 1.03 eV for predicting no change, but among the metal oxides alone it was hardly better than predicting no change. Barriers for electrons failed the same check (1.6 eV off, no better than no change), and oxynitrides, the interface's own dipole and the other properties are unchecked.", "properties": {"barrier for holes": {"bar": "missed, with an error in a change of 0.63 eV, where 0.5 was allowed and predicting no change gives 1.03", "least_change_taken_as_resolved": "0.65 eV"}}, "failed": {"barrier for electrons": "an error in a change of 1.63 eV, against a bar of 0.50 and 1.60 for predicting no change"}}, "known_limit": "Against 12 measured cases on GaN and SiC, ten of this method's conduction edges were within about 0.8 eV, as often high as low. MgO's was about 3 eV too low, and that of an oxide of Al and Ti 1.5 eV too high. So a change in the barrier for electrons between insulators was no better than predicting none.", "caveats": ["By our own rule, a cell is partly crystallised if its cations' strongest Bragg peak is over half a perfect crystal's. Glassy ones have 0.15 to 0.4 of it, and some lie between.", "The hybrid's gaps of these glasses can miss those of real films by about 2 eV either way. Silica's is 9.9 eV against a measured 8.9 (Afanas'ev and Stesmans, 2000), and MgO's barriers on GaN are 2.3 eV for holes and 0.1 for electrons, against a measured 1.2 and 2.8 (Supardan and colleagues, 2019)."], "quench_ps": 13.8, "partly_crystallised": false, "density_g_cm3": 2.37, "optical_permittivity_zz": 2.432, "gap_ev": {"r2scan": 4.71, "hse06": 6.052, "dielectric_dependent_pbe0": 8.572, "dielectric_dependent_pbe0_with_vibrations": 7.968}, "cations": {"Si": {"anions_around": 4.0, "median_bond_angstrom": 1.618}, "Ti": {"anions_around": 4.375, "median_bond_angstrom": 1.82}}, "largest_force_left_ev_angstrom": 0.025, "structure_from_learned_potential": {"lattice_angstrom": [[12.123, 0.0, 0.0], [0.0, 12.123, 0.0], [0.0, 0.0, 12.123]], "sites_fractional": [["O", 0.5775, 0.2181, 0.8374], ["Si", 0.3286, 0.9129, 0.226], ["O", 0.2939, 0.6464, 0.6889], ["O", 0.6706, 0.5239, 0.4511], ["Si", 0.787, 0.5965, 0.1947], ["O", 0.9691, 0.6647, 0.9455], ["Si", 0.5533, 0.345, 0.8661], ["O", 0.0187, 0.8182, 0.0873], ["O", 0.6565, 0.1026, 0.2795], ["Si", 0.7154, 0.895, 0.4975], ["O", 0.2364, 0.2914, 0.8728], ["O", 0.1619, 0.0098, 0.5972], ["O", 0.322, 0.5689, 0.0609], ["O", 0.1986, 0.147, 0.4401], ["O", 0.5262, 0.0078, 0.9918], ["O", 0.1129, 0.4426, 0.9714], ["O", 0.9342, 0.201, 0.1557], ["O", 0.4528, 0.6198, 0.8336], ["Si", 0.7945, 0.4838, 0.4203], ["Si", 0.8726, 0.6498, 0.8568], ["O", 0.7637, 0.9625, 0.8968], ["O", 0.7166, 0.1142, 0.7203], ["O", 0.0061, 0.0727, 0.3157], ["O", 0.2628, 0.7174, 0.8912], ["O", 0.544, 0.1736, 0.6211], ["Si", 0.7529, 0.4653, 0.986], ["Ti", 0.3843, 0.6837, 0.1345], ["O", 0.2117, 0.8751, 0.7505], ["Si", 0.6105, 0.2104, 0.2141], ["Si", 0.0591, 0.9258, 0.0214], ["O", 0.1878, 0.1982, 0.2152], ["Si", 0.2564, 0.8503, 0.8727], ["O", 0.3021, 0.622, 0.4706], ["Si", 0.7201, 0.8378, 0.9094], ["Si", 0.2493, 0.3151, 0.2053], ["O", 0.5257, 0.7328, 0.1104], ["O", 0.5675, 0.3044, 0.3], ["Si", 0.4401, 0.1701, 0.5396], ["O", 0.1596, 0.5084, 0.5826], ["Ti", 0.6216, 0.648, 0.5168], ["O", 0.9093, 0.0483, 0.7473], ["O", 0.9765, 0.9561, 0.9226], ["O", 0.8154, 0.3862, 0.6615], ["Ti", 0.4455, 0.9252, 0.4625], ["O", 0.5098, 0.6891, 0.4236], ["Ti", 0.1887, 0.5034, 0.0875], ["O", 0.6474, 0.3973, 0.9439], ["Si", 0.8223, 0.0775, 0.6501], ["O", 0.548, 0.4168, 0.7538], ["Si", 0.3324, 0.2761, 0.964], ["Si", 0.4444, 0.0838, 0.0652], ["O", 0.8185, 0.5144, 0.2943], ["O", 0.3387, 0.8895, 0.5619], ["O", 0.3342, 0.1424, 0.6158], ["O", 0.7059, 0.6969, 0.2295], ["Si", 0.1097, 0.3853, 0.6223], ["Si", 0.2234, 0.633, 0.5775], ["O", 0.8702, 0.5532, 0.5094], ["O", 0.9968, 0.3635, 0.5554], ["O", 0.5096, 0.1769, 0.1337], ["O", 0.0894, 0.4012, 0.7542], ["O", 0.8138, 0.3531, 0.4456], ["Si", 0.6452, 0.7806, 0.143], ["O", 0.1653, 0.2608, 0.6146], ["O", 0.7233, 0.7621, 0.5115], ["O", 0.4154, 0.88, 0.3229], ["O", 0.0484, 0.0237, 0.1121], ["O", 0.4388, 0.3482, 0.9317], ["O", 0.288, 0.333, 0.0771], ["O", 0.7083, 0.2512, 0.1327], ["Si", 0.7226, 0.9879, 0.26], ["Si", 0.999, 0.6882, 0.0737], ["Si", 0.5047, 0.9402, 0.8778], ["O", 0.8655, 0.1822, 0.5772], ["O", 0.1077, 0.6242, 0.112], ["O", 0.3034, 0.8089, 0.1463], ["O", 0.7234, 0.5278, 0.0994], ["O", 0.3602, 0.1477, 0.9823], ["O", 0.5926, 0.8392, 0.8679], ["O", 0.642, 0.9035, 0.1952], ["Si", 0.1725, 0.4092, 0.8573], ["Si", 0.5878, 0.1306, 0.738], ["O", 0.7926, 0.9683, 0.5795], ["Si", 0.2158, 0.8826, 0.6172], ["Ti", 0.8304, 0.5367, 0.6516], ["O", 0.5844, 0.9169, 0.5175], ["O", 0.5022, 0.5982, 0.6087], ["O", 0.6966, 0.6034, 0.6743], ["O", 0.3733, 0.6307, 0.2691], ["O", 0.4435, 0.0735, 0.4468], ["O", 0.7836, 0.5546, 0.8917], ["O", 0.5225, 0.0202, 0.773], ["O", 0.267, 0.5012, 0.8379], ["O", 0.8551, 0.3819, 0.0056], ["O", 0.1655, 0.7605, 0.5716], ["O", 0.8589, 0.1456, 0.9423], ["O", 0.1748, 0.425, 0.2178], ["Si", 0.2078, 0.1381, 0.573], ["Si", 0.4559, 0.3486, 0.3627], ["Si", 0.8771, 0.0307, 0.8764], ["Ti", 0.1551, 0.0903, 0.3124], ["O", 0.8353, 0.0098, 0.189], ["O", 0.438, 0.2876, 0.4792], ["O", 0.7231, 0.7891, 0.0335], ["O", 0.2186, 0.9583, 0.2862], ["O", 0.8996, 0.6481, 0.1502], ["O", 0.1792, 0.9078, 0.9658], ["O", 0.8008, 0.7606, 0.8367], ["Si", 0.953, 0.0739, 0.1937], ["Si", 0.8724, 0.3148, 0.5613], ["O", 0.9252, 0.609, 0.7412], ["O", 0.3759, 0.0115, 0.151], ["Si", 0.4091, 0.6039, 0.3939], ["Ti", 0.555, 0.5643, 0.7359], ["Si", 0.3197, 0.6208, 0.8165], ["Ti", 0.8354, 0.2426, 0.0546], ["O", 0.3807, 0.8958, 0.8823], ["O", 0.454, 0.478, 0.3901], ["O", 0.7547, 0.9332, 0.3759], ["O", 0.3538, 0.3162, 0.2849]]}, "structure_after_r2scan": {"lattice_angstrom": [[12.441, -0.293, 0.287], [-0.293, 11.56, -0.102], [0.287, -0.102, 12.495]], "sites_fractional": [["O", 0.56, 0.2156, 0.8211], ["Si", 0.3317, 0.9148, 0.2316], ["O", 0.3014, 0.6382, 0.6876], ["O", 0.6763, 0.5138, 0.4593], ["Si", 0.7766, 0.5915, 0.1928], ["O", 0.9592, 0.6461, 0.938], ["Si", 0.5574, 0.3444, 0.8685], ["O", 0.0058, 0.8194, 0.063], ["O", 0.6603, 0.1164, 0.2774], ["Si", 0.7133, 0.8986, 0.487], ["O", 0.2451, 0.2741, 0.8875], ["O", 0.1692, 0.9977, 0.5989], ["O", 0.3131, 0.577, 0.0644], ["O", 0.1876, 0.1443, 0.4439], ["O", 0.5302, 0.004, 0.9904], ["O", 0.1219, 0.4256, 0.9813], ["O", 0.9506, 0.2204, 0.1503], ["O", 0.4455, 0.634, 0.8286], ["Si", 0.7999, 0.4877, 0.418], ["Si", 0.8625, 0.6459, 0.8573], ["O", 0.7678, 0.9721, 0.9109], ["O", 0.6987, 0.0973, 0.7165], ["O", 0.0078, 0.0743, 0.3009], ["O", 0.2453, 0.7081, 0.8828], ["O", 0.5346, 0.1584, 0.6151], ["Si", 0.7464, 0.4599, 0.9888], ["Ti", 0.384, 0.6828, 0.1464], ["O", 0.2376, 0.8828, 0.7523], ["Si", 0.6234, 0.2224, 0.2063], ["Si", 0.0549, 0.9332, 0.0034], ["O", 0.2004, 0.1988, 0.2233], ["Si", 0.2585, 0.8483, 0.8734], ["O", 0.2989, 0.6088, 0.4774], ["Si", 0.7198, 0.8407, 0.9161], ["Si", 0.2624, 0.3232, 0.2093], ["O", 0.5243, 0.7324, 0.1186], ["O", 0.5754, 0.3228, 0.2852], ["Si", 0.4421, 0.1634, 0.5295], ["O", 0.1569, 0.4972, 0.6006], ["Ti", 0.6134, 0.6411, 0.5129], ["O", 0.893, 0.0525, 0.7439], ["O", 0.9829, 0.9669, 0.9052], ["O", 0.7913, 0.4023, 0.6456], ["Ti", 0.4512, 0.9029, 0.4578], ["O", 0.4979, 0.7058, 0.4378], ["Ti", 0.1811, 0.5064, 0.0927], ["O", 0.6536, 0.3694, 0.9493], ["Si", 0.8087, 0.0722, 0.6515], ["O", 0.5696, 0.4358, 0.7722], ["Si", 0.3405, 0.2743, 0.972], ["Si", 0.4569, 0.085, 0.0685], ["O", 0.8101, 0.5156, 0.2926], ["O", 0.3456, 0.877, 0.5611], ["O", 0.3299, 0.1557, 0.5995], ["O", 0.6978, 0.6943, 0.2281], ["Si", 0.1004, 0.3736, 0.6439], ["Si", 0.2261, 0.622, 0.5872], ["O", 0.8714, 0.5699, 0.5], ["O", 0.9861, 0.3641, 0.5884], ["O", 0.5313, 0.1842, 0.1239], ["O", 0.0941, 0.3807, 0.7745], ["O", 0.8324, 0.3558, 0.4428], ["Si", 0.6434, 0.7806, 0.1462], ["O", 0.1496, 0.2465, 0.6225], ["O", 0.7155, 0.7582, 0.4869], ["O", 0.4083, 0.8696, 0.3217], ["O", 0.045, 0.0325, 0.0958], ["O", 0.4434, 0.355, 0.9324], ["O", 0.3003, 0.3355, 0.0834], ["O", 0.7288, 0.2613, 0.1328], ["Si", 0.7274, 0.0004, 0.2592], ["Si", 0.9866, 0.6816, 0.0608], ["Si", 0.5043, 0.9293, 0.8824], ["O", 0.8466, 0.184, 0.58], ["O", 0.0896, 0.6219, 0.1041], ["O", 0.3045, 0.8083, 0.1492], ["O", 0.7116, 0.5148, 0.1045], ["O", 0.3721, 0.1437, 0.9936], ["O", 0.5987, 0.835, 0.8702], ["O", 0.6466, 0.9086, 0.2], ["Si", 0.1795, 0.3908, 0.8679], ["Si", 0.5732, 0.1186, 0.7289], ["O", 0.7905, 0.9586, 0.576], ["Si", 0.2276, 0.8758, 0.6237], ["Ti", 0.8163, 0.5585, 0.6372], ["O", 0.5871, 0.921, 0.5113], ["O", 0.5021, 0.5833, 0.6107], ["O", 0.6887, 0.6327, 0.6641], ["O", 0.3698, 0.6269, 0.2788], ["O", 0.4405, 0.0581, 0.4433], ["O", 0.763, 0.5576, 0.8972], ["O", 0.5086, 0.0034, 0.7736], ["O", 0.2731, 0.4875, 0.8374], ["O", 0.8605, 0.4001, 0.0008], ["O", 0.1683, 0.7493, 0.588], ["O", 0.8766, 0.1604, 0.9386], ["O", 0.1837, 0.4307, 0.2217], ["Si", 0.2056, 0.1334, 0.5705], ["Si", 0.4673, 0.3549, 0.3562], ["Si", 0.8809, 0.0385, 0.8733], ["Ti", 0.1526, 0.0897, 0.3156], ["O", 0.8379, 0.0247, 0.185], ["O", 0.4583, 0.2823, 0.4649], ["O", 0.7161, 0.7881, 0.035], ["O", 0.2204, 0.9582, 0.2863], ["O", 0.8857, 0.6471, 0.1396], ["O", 0.1764, 0.9131, 0.9563], ["O", 0.805, 0.7672, 0.8448], ["Si", 0.9595, 0.0858, 0.1842], ["Si", 0.8642, 0.3214, 0.5641], ["O", 0.9071, 0.6072, 0.739], ["O", 0.3926, 0.0169, 0.1634], ["Si", 0.4055, 0.6089, 0.3993], ["Ti", 0.554, 0.5827, 0.7373], ["Si", 0.3167, 0.6171, 0.8127], ["Ti", 0.8542, 0.2554, 0.0539], ["O", 0.3829, 0.8776, 0.9004], ["O", 0.4679, 0.4888, 0.3946], ["O", 0.7573, 0.9506, 0.3727], ["O", 0.3632, 0.33, 0.2851]]}, "run_times": ["r²SCAN and HSE06 on the channel's crystal in our DFT code (4 atoms): 11 s on 16 vCPUs (Intel Xeon).", "melt, quench and vibrations of the glass with PET-MAD, 6 runs (120 atoms): 1,881 to 2,859 s each on 4 vCPUs (AMD EPYC).", "r²SCAN relaxation of the glass in our DFT code, 6 runs (120 atoms): 203 to 392 s each on 16 vCPUs (AMD EPYC).", "levels of the glass in our DFT code, once with HSE06 and twice with dielectric-dependent PBE0, 6 runs (120 atoms): 291 to 526 s each on 16 vCPUs (AMD EPYC, Intel Xeon).", "melt and quench of the insulator on the channel with PET-MAD, 10 runs (297 atoms): 1,023 to 2,937 s each on 16 vCPUs (AMD EPYC, Intel Xeon).", "r²SCAN relaxation of the stack in our DFT code, 10 runs (387 atoms): 346 to 816 s each on 16 vCPUs (AMD EPYC, Intel Xeon)."]}